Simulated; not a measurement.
{"formula": "La5Cu2Ga5", "space_group": "C2/m", "property": "electric field gradients and quadrupole couplings", "method": {"name": "r²SCAN", "program": "dft", "known_error": "In our tests on 74 crystals, 83 quadrupole couplings of various elements lay typically 10% from the measured ones, and within 25% four times in five, though small ones can be far off."}, "notes": ["The gradients are for atoms at rest. Vzz is the tensor's principal value of largest size. A coupling is the size of eQVzz/h, for the isotope's tabulated quadrupole moment Q (Stone, IAEA, INDC(NDS)-0833, 2021). A site's number counts its element's sites in the structure's order."], "values": {"sites": {"La1": {"Vzz_1e21_V_per_m2": 6.83, "asymmetry": 0.32, "isotope": "139La", "quadrupole_coupling_size_MHz": 34.0, "highest_NQR_line_MHz": 7.21}, "La2": {"Vzz_1e21_V_per_m2": 19.8, "asymmetry": 0.25, "isotope": "139La", "quadrupole_coupling_size_MHz": 98.4, "highest_NQR_line_MHz": 21.0}, "La3": {"Vzz_1e21_V_per_m2": 15.0, "asymmetry": 0.56, "isotope": "139La", "quadrupole_coupling_size_MHz": 74.9, "highest_NQR_line_MHz": 15.5}, "Cu": {"Vzz_1e21_V_per_m2": 6.3, "asymmetry": 0.23, "Vzz_axis": "at 87° to its shortest bond (to Ga)", "isotope": "63Cu", "quadrupole_coupling_size_MHz": 33.5, "highest_NQR_line_MHz": 16.9}, "Ga1": {"Vzz_1e21_V_per_m2": -5.45, "asymmetry": 0.09, "isotope": "69Ga", "quadrupole_coupling_size_MHz": 22.5, "highest_NQR_line_MHz": 11.3}, "Ga2": {"Vzz_1e21_V_per_m2": 4.17, "asymmetry": 0.17, "isotope": "69Ga", "quadrupole_coupling_size_MHz": 17.3, "highest_NQR_line_MHz": 8.67}, "Ga3": {"Vzz_1e21_V_per_m2": -5.67, "asymmetry": 0.32, "isotope": "69Ga", "quadrupole_coupling_size_MHz": 23.4, "highest_NQR_line_MHz": 11.9}}}, "structure": {"cell": {"a": 15.671, "b": 4.269, "c": 11.403, "beta": 127.96}, "sites": [["La", "2a", 0, 0, 0], ["La", "4i", 0.2942, 0, 0.4017], ["La", "4i", 0.3741, 0, 0.1909], ["Cu", "4i", 0.4012, 0, 0.7463], ["Ga", "2c", 0, 0, 0.5], ["Ga", "4i", 0.0671, 0, 0.3396], ["Ga", "4i", 0.3092, 0, 0.8687]], "relaxed_in": "r²SCAN", "starting_structure": "a calculated one from the Alexandria database"}, "ground_state": {"method": "r²SCAN", "program": "dft", "energy_above_hull_meV_per_atom": 78, "magnetic_order": "none"}, "notes_on_the_results": {"notes": ["By Löwdin's projections, Cu's d orbitals hold 9.68 electrons, and dxy + dx²−y² − (dxz + dyz)/2 − dz² is −0.03, with z along the axis of Vzz. These counts move charge from anions to cations, so they compare only between sites with like neighbours, and to about 0.03 electron. A positive imbalance makes Vzz more positive, but uneven p orbitals, which aren't counted, often outweigh it.", "At La1, La2, La3, Ga1, Ga2 and Ga3, a coarser mesh of k-points may change the gradient by up to a quarter, or by 0.04 × 10²¹ V/m² where it is small."]}, "run_times": {"this_property": ["r²SCAN single point with electric field gradients, 2 runs (12 atoms): 13 s (300 k-points) and 61 s (640 k-points) on 16 vCPUs.", "r²SCAN single point (12 atoms, 300 k-points): 20 s on 16 vCPUs (AMD EPYC).", "Together these used 25 vCPU-minutes."]}}